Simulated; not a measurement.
{"material": "Hf0.5Zr0.5O2 with Ga on 3.12% of the cation sites and Ta on 3.12% of the cation sites, stress-free", "series": ["Hf0.5Zr0.5O2 with 1 X on cation sites and 1 Ta on cation sites, in a cell of 32 formula units, stress-free: the element X changes", "Hf0.5Zr0.5O2 with 1 Ga on cation sites and 1 X on cation sites, in a cell of 32 formula units, stress-free: the element X changes", "Fluorite oxides with 1 Ga on cation sites and 1 Ta on cation sites, in a cell of 32 formula units, stress-free: the host changes", "Hf0.5Zr0.5O2 with n Ga on cation sites and n Ta on cation sites, in a cell of 32 formula units, stress-free: the number n changes"], "method": "Plane-wave PAW DFT in our DFT code, with static nuclei, in a neutral periodic cell of 32 formula units, Hf15Zr15GaTaO64. Structures were searched with the learned potential PET-MAD, which also proposed the steps, and relaxed on r²SCAN+rVV10's forces at the k-point (¼, ¼, ¼). Values in r²SCAN, PBEsol and LDA are each relaxed again in that functional, on its own lattice, and HSE06's are single points on the r²SCAN+rVV10 structures. Energies, gaps and charges are taken on four k-points that include Γ, after a search for lower electronic states, which also tries spin in the main method, and in the others if the gap is narrow. A gap is between the last filled and the first empty level there, a defect's included. The smooth cutoff is centred at 570 eV, or 510 eV in HSE06. The cell's edges are free and its angles held. The polar phase's long axis is a, its polar and spacer layers alternate along b, and its polar axis is c. Space groups are those of the pure oxides. The starting state was tested for a plateau by relaxing its atoms further, towards 0.001 eV/Å, and then its cell if they moved, and any fall of over 0.5 meV per formula unit was kept. The reversed states and any minimum on a route weren't tested so. The cations are in one fixed quasi-random arrangement. Coordinations are Hoppe's effective ones, with their weighted bond lengths. The dopants' and vacancies' sites aren't searched again in the reversed state, so it can differ in energy. Uniform reversal is a climbing elastic band on which the rows of anions along c are held in step, as is the ions' net shift along a and b. The atoms are otherwise free. A barrier is its top over the starting state. That top wasn't tested for a second unstable direction, so a lower way may lie beside it. The polarisation is half the charge that a reversal moves along c, by Berry phases. Those phases, and the images' and the reversed state's energies, are at (¼, ¼, ¼). The steepest slope is the field along c at which the band's own path would run downhill throughout. Nothing is relaxed in a field, so it only estimates the intrinsic coercive field. Real films switch by nuclei and moving walls, at lower fields. The free path holds no atoms, and its barrier depends on the cell's size. It was searched with PET-MAD, on which its way between the saddles rests. The other methods have only the saddle that is highest in the main one.", "known_errors": ["The checks against measurements give mean differences, for r²SCAN+rVV10 unless another method is named. Our marks were set beforehand. A value's is in brackets, and changes between compositions or stresses have to be within 50% of their size, with 80% going the right way.", "The polarisation by the tetragonal route, against spontaneous ones inferred from Y-doped HfO2 films: 12% off on 3 values (mark 20%). This met our marks.", "That polarisation, against √3 times the remanent one of (111) HfO2 films with Ce, Y or Zr: 2.1 times as large on 5 values (mark 20%); the changes are 46% off; 2 of 2 go the right way. This missed our marks. A remanent value counts only the part of a film that is polar and switches.", "The steepest slope of a uniform reversal's energy against its polarisation, on the route where it's least, against the coercive fields along c of (111) HfO2 films with Ce, Y or Zr: 7.7 times as large on 5 values (mark 50%). This missed our marks. Films switch by nuclei and moving walls.", "Barriers have no measured values. Other dopants weren't checked, nor the effects of vacancies or strain.", "VASP's r²SCAN+rVV10 differs by 4% on 22 barriers (of 74 meV per formula unit on average).", "In undoped crystals, on 24 barriers (of 106 meV per formula unit on average), the differences from the RPA are 5% for r²SCAN+rVV10, 7% for r²SCAN, 5% for PBEsol, 9% for LDA and 12% for HSE06.", "The free path is searched twice, the second time harder, and the lower sound one is kept. ", "Our DFT code warns that the Berry phases' mesh is coarse, but 2×2×4 k-points changed 15 polarisations by 0.3% at most.", "Another quasi-random arrangement of the dopants changed 48 uniform barriers by 11% on average, and 37 meV per formula unit at most."], "starting_state": {"r²SCAN+rVV10": {"a_b_c_A": [5.249, 5.027, 5.054], "volume_per_cation_site_A3": 33.34, "by_element": {"Ga": {"coordination": 5.5, "bond_A": 2.023, "bader_charge_e": 2.02}, "Hf": {"coordination": 6.7, "bond_A": 2.129, "bader_charge_e": 2.73}, "Zr": {"coordination": 6.7, "bond_A": 2.142, "bader_charge_e": 2.69}, "Ta": {"coordination": 6.5, "bond_A": 2.043, "bader_charge_e": 3.04}, "O": {"coordination": 3.4, "bond_A": 2.128, "bader_charge_e": -1.35}}, "mean_anion_shifts_from_fluorite_A": {"tetragonal_along_a": 0.362, "polar_along_c": 0.276, "antipolar_along_c": 0.28}}, "gap_eV": {"r²SCAN+rVV10": 4.17, "HSE06": 5.31}}, "uniform_reversal": {"by the tetragonal structure": {"motion": "The threefold oxygens go back through their fluorite sites, and the same layers end polar.", "barrier_meV_per_formula_unit": {"r²SCAN+rVV10": 46.3, "r²SCAN": 43.8, "PBEsol": 45.0, "LDA": 42.7, "HSE06": 42.3}, "polarisation_uC_per_cm2": {"r²SCAN+rVV10": 51.8, "r²SCAN": 49.6, "PBEsol": 52.5, "LDA": 55.1}, "steepest_slope_as_a_field_there_and_back_MV_per_cm": {"r²SCAN+rVV10": [11.6, 11.9], "r²SCAN": [10.7, 10.7], "PBEsol": [12.0, 11.5], "LDA": [11.5, 11.8]}, "reversed_state's_energy_meV_per_formula_unit": {"r²SCAN+rVV10": 0.6, "r²SCAN": 0.6, "PBEsol": 0.4, "LDA": 0.5}, "r²SCAN+rVV10": {"tetragonal_minimum": "yes", "anions'_mean_travel_against_the_cations_A": 0.551, "effective_charge_of_an_anion_over_that_travel_e": -1.96, "images": {"charge_switched_uC_per_cm2": [0.0, 7.2, 14.4, 22.2, 30.9, 41.6, 54.4, 65.8, 74.2, 82.6, 90.1, 96.8, 103.6], "energy_meV_per_formula_unit": [0.0, 7.6, 24.2, 40.1, 46.3, 41.1, 35.4, 41.2, 45.3, 39.2, 24.2, 8.0, 0.6], "largest_force_left_eV_per_A": 0.04}}, "top": {"r²SCAN+rVV10": {"a_b_c_A": [5.231, 5.059, 5.063], "volume_per_cation_site_A3": 33.5, "by_element": {"Ga": {"coordination": 4.1, "bond_A": 1.904, "bader_charge_e": 2.0}, "Hf": {"coordination": 6.2, "bond_A": 2.118, "bader_charge_e": 2.73}, "Zr": {"coordination": 6.3, "bond_A": 2.134, "bader_charge_e": 2.69}, "Ta": {"coordination": 5.3, "bond_A": 1.982, "bader_charge_e": 3.03}, "O": {"coordination": 3.1, "bond_A": 2.113, "bader_charge_e": -1.35}}, "mean_anion_shifts_from_fluorite_A": {"tetragonal_along_a": 0.317, "polar_along_c": 0.104, "antipolar_along_c": 0.081}}, "gap_eV": {"r²SCAN+rVV10": 4.43, "HSE06": 5.58}}}, "with the layers changing roles": {"motion": "The spacer layers turn polar as the polar ones turn into spacers. Halfway is the Pbcn structure, or the tetragonal one where the antipolar shift vanishes.", "barrier_meV_per_formula_unit": {"r²SCAN+rVV10": 75.6, "r²SCAN": 48.6, "PBEsol": 76.4, "LDA": 121.8, "HSE06": 35.7}, "HSE06_along_the_band": {"about": "The r²SCAN+rVV10 top is image 8, where the start is 0. HSE06 was run on each inner image whose r²SCAN+rVV10 energy over the start is positive and exceeds 80% of HSE06's at that top, and its highest counts as its top. Its own path wasn't relaxed.", "energy_by_image_meV_per_formula_unit": {"2": 25.0, "3": 35.7, "4": 29.9, "5": 13.2, "6": 1.6, "7": 13.4, "8": 29.7, "9": 35.1, "10": 23.7}}, "another_way": "In r²SCAN+rVV10 this band keeps an antipolar shift halfway, as the Pbcn structure does. A second band to the same state, begun by the tetragonal structure, has a barrier of 49.9 meV per formula unit. So this route's other values aren't for the lowest way to that state.", "polarisation_uC_per_cm2": {"r²SCAN+rVV10": 51.6, "r²SCAN": 49.4, "PBEsol": 52.4, "LDA": 55.0}, "steepest_slope_as_a_field_there_and_back_MV_per_cm": {"r²SCAN+rVV10": [13.6, 14.0], "r²SCAN": [10.4, 10.5], "PBEsol": [13.6, 13.8], "LDA": [18.5, 18.7]}, "reversed_state's_energy_meV_per_formula_unit": {"r²SCAN+rVV10": -1.0, "r²SCAN": -1.0, "PBEsol": -0.9, "LDA": -1.0}, "antipolar_shift_near_halfway_A": {"r²SCAN+rVV10": 0.38, "r²SCAN": 0.39, "PBEsol": 0.38, "LDA": 0.36}, "r²SCAN+rVV10": {"anions'_mean_travel_against_the_cations_A": 0.549, "effective_charge_of_an_anion_over_that_travel_e": -1.96, "images": {"charge_switched_uC_per_cm2": [0.0, 10.3, 21.5, 31.9, 40.8, 47.5, 51.7, 56.2, 62.9, 71.6, 81.8, 93.0, 103.3], "energy_meV_per_formula_unit": [0.0, 13.3, 43.8, 67.8, 75.4, 70.9, 67.3, 71.1, 75.7, 68.1, 43.3, 12.2, -1.0], "largest_force_left_eV_per_A": 0.05}}, "top": {"r²SCAN+rVV10": {"a_b_c_A": [5.539, 4.995, 5.132], "volume_per_cation_site_A3": 35.5, "by_element": {"Ga": {"coordination": 5.7, "bond_A": 2.003, "bader_charge_e": 2.04}, "Hf": {"coordination": 5.7, "bond_A": 2.081, "bader_charge_e": 2.73}, "Zr": {"coordination": 5.8, "bond_A": 2.098, "bader_charge_e": 2.7}, "Ta": {"coordination": 5.7, "bond_A": 1.982, "bader_charge_e": 3.05}, "O": {"coordination": 2.9, "bond_A": 2.082, "bader_charge_e": -1.35}}, "mean_anion_shifts_from_fluorite_A": {"tetragonal_along_a": 0.498, "polar_along_c": -0.066, "antipolar_along_c": 0.317}}, "gap_eV": {"r²SCAN+rVV10": 4.65, "HSE06": 5.8}}}, "across the cation planes": {"motion": "The threefold oxygens go on through a plane of cations, by the Pbcm structure. That moves charge the opposite way to the other two routes.", "barrier_meV_per_formula_unit": {"r²SCAN+rVV10": 144.5, "r²SCAN": 158.8, "PBEsol": 148.2, "LDA": 143.3, "HSE06": 178.1}, "polarisation_uC_per_cm2": {"r²SCAN+rVV10": 69.9, "r²SCAN": 71.4, "PBEsol": 69.4, "LDA": 68.9}, "steepest_slope_as_a_field_there_and_back_MV_per_cm": {"r²SCAN+rVV10": [14.4, 14.2], "r²SCAN": [15.3, 15.0], "PBEsol": [14.9, 14.7], "LDA": [14.9, 14.6]}, "reversed_state's_energy_meV_per_formula_unit": {"r²SCAN+rVV10": -0.4, "r²SCAN": -0.6, "PBEsol": -0.5, "LDA": -0.5}, "r²SCAN+rVV10": {"anions'_mean_travel_against_the_cations_A": 0.715, "effective_charge_of_an_anion_over_that_travel_e": -2.03, "images": {"charge_switched_uC_per_cm2": [0.0, 8.7, 20.5, 35.2, 52.0, 69.5, 87.7, 104.8, 119.7, 131.4, 139.7], "energy_meV_per_formula_unit": [0.0, 9.4, 40.1, 83.8, 126.6, 144.5, 125.7, 82.1, 38.4, 8.3, -0.4], "largest_force_left_eV_per_A": 0.04}}, "top": {"r²SCAN+rVV10": {"a_b_c_A": [5.264, 4.976, 4.956], "volume_per_cation_site_A3": 32.46, "by_element": {"Ga": {"coordination": 5.6, "bond_A": 2.021, "bader_charge_e": 2.02}, "Hf": {"coordination": 6.2, "bond_A": 2.115, "bader_charge_e": 2.72}, "Zr": {"coordination": 6.1, "bond_A": 2.125, "bader_charge_e": 2.68}, "Ta": {"coordination": 5.8, "bond_A": 2.006, "bader_charge_e": 3.02}, "O": {"coordination": 3.0, "bond_A": 2.098, "bader_charge_e": -1.34}}, "mean_anion_shifts_from_fluorite_A": {"tetragonal_along_a": 0.367, "polar_along_c": 0.619, "antipolar_along_c": 0.618}}, "gap_eV": {"r²SCAN+rVV10": 4.29, "HSE06": 5.34}}}}, "easiest_uniform_route": {"r²SCAN+rVV10": "by the tetragonal structure", "PBEsol": "by the tetragonal structure", "LDA": "by the tetragonal structure", "HSE06": "with the layers changing roles", "note": "r²SCAN+rVV10 counts the second band with the layers changing roles. The other methods have only the first bands."}, "lowest_free_path_found": {"search": "PET-MAD relaxed 14 paths, towards 3 reversed states. The one that was kept, by its r²SCAN+rVV10 top, began as the route by the tetragonal structure, taken as a moving front. It has 2 high summits in PET-MAD, of which r²SCAN+rVV10 refined 1. No path began from the second, lower band with the layers changing roles, which might have led to a lower one.", "barrier_meV_per_formula_unit": {"r²SCAN+rVV10": 40.4, "r²SCAN": 40.1, "PBEsol": 38.8, "LDA": 33.8, "HSE06": 38.8}, "r²SCAN+rVV10": {"barrier_eV_per_cell": 1.29, "barrier_over_the_lowest_uniform_one": 0.87, "rows_of_oxygen_at_the_top": {"under a fifth of the way": 0, "on their way": 8, "over four fifths of the way": 0}}, "top": {"r²SCAN+rVV10": {"a_b_c_A": [5.213, 5.058, 5.061], "volume_per_cation_site_A3": 33.36, "by_element": {"Ga": {"coordination": 4.1, "bond_A": 1.9, "bader_charge_e": 2.0}, "Hf": {"coordination": 6.3, "bond_A": 2.123, "bader_charge_e": 2.73}, "Zr": {"coordination": 6.4, "bond_A": 2.14, "bader_charge_e": 2.7}, "Ta": {"coordination": 5.7, "bond_A": 2.007, "bader_charge_e": 3.03}, "O": {"coordination": 3.1, "bond_A": 2.118, "bader_charge_e": -1.35}}, "mean_anion_shifts_from_fluorite_A": {"tetragonal_along_a": 0.305, "polar_along_c": -0.088, "antipolar_along_c": -0.056}}, "gap_eV": {"r²SCAN+rVV10": 4.47, "HSE06": 5.63}}}, "changes": {"from": "Hf0.5Zr0.5O2, stress-free", "the barrier to uniform reversal by the tetragonal structure, in meV per formula unit": {"r²SCAN+rVV10": -15.9, "r²SCAN": -17.3, "PBEsol": -14.2, "LDA": -14.2, "HSE06": -17.1, "methods_agree_on_the_sign": "yes"}, "the barrier to uniform reversal with the layers changing roles, in meV per formula unit": {"r²SCAN+rVV10": -22.7, "r²SCAN": -21.5, "PBEsol": -20.9, "LDA": -22.9, "HSE06": -18.6, "methods_agree_on_the_sign": "yes"}, "the barrier to uniform reversal across the cation planes, in meV per formula unit": {"r²SCAN+rVV10": -3.7, "r²SCAN": -3.0, "PBEsol": -4.2, "LDA": -5.0, "HSE06": -3.4, "methods_agree_on_the_sign": "yes"}, "the barrier on the lowest free path found, in meV per formula unit": {"methods_agree_on_the_sign": "yes", "note": "The two paths lead to different reversed states, by different routes, which the methods can rank differently."}, "the polarisation that reverses by the tetragonal structure, in μC/cm²": {"r²SCAN+rVV10": -2.0, "r²SCAN": -2.4, "PBEsol": -2.0, "LDA": -1.6, "methods_agree_on_the_sign": "yes"}, "the polarisation that reverses across the cation planes, in μC/cm²": {"r²SCAN+rVV10": 2.6, "r²SCAN": 2.9, "PBEsol": 2.4, "LDA": 2.2, "methods_agree_on_the_sign": "yes"}}, "r²SCAN+rVV10_structure_at_the_top_by_the_tetragonal_structure": {"cell_A": [[10.461, 0.0, 0.0], [0.0, 10.119, 0.0], [0.0, 0.0, 10.126]], "fractional_positions": {"Ga": "0.0017 0.0015 0.0155", "Hf": "0.0075 0.0038 0.5121; 0.9948 0.2436 0.7691; 0.0041 0.5061 0.5161; 0.9960 0.7572 0.2609; 0.2567 0.2444 0.5114; 0.2550 0.7443 0.5068; 0.4998 0.2461 0.2634; 0.4939 0.2484 0.7581; 0.5077 0.5040 0.0051; 0.5084 0.4947 0.5101; 0.4938 0.7445 0.2569; 0.7447 0.0061 0.7615; 0.7526 0.2474 0.0087; 0.7615 0.2474 0.5128; 0.7534 0.7554 0.0130", "Zr": "0.9891 0.2422 0.2583; 0.9996 0.5040 0.0144; 0.9996 0.7572 0.7739; 0.2420 0.0056 0.2585; 0.2432 0.9966 0.7623; 0.2542 0.2422 0.0096; 0.2398 0.4949 0.7605; 0.2611 0.7456 0.0062; 0.5038 0.0030 0.0109; 0.5041 0.9986 0.5105; 0.4926 0.7437 0.7532; 0.7436 0.0013 0.2607; 0.7444 0.5055 0.2626; 0.7501 0.5051 0.7639; 0.7569 0.7508 0.5170", "Ta": "0.2353 0.5018 0.2592", "O": "0.1512 0.1524 0.1552; 0.1036 0.1380 0.3982; 0.1495 0.1359 0.6484; 0.0955 0.1166 0.9021; 0.0817 0.4025 0.1701; 0.1707 0.3973 0.4061; 0.0890 0.3842 0.6541; 0.1516 0.3737 0.9019; 0.1540 0.6373 0.1468; 0.0982 0.6332 0.3891; 0.1512 0.6306 0.6385; 0.1042 0.6220 0.8926; 0.0859 0.8981 0.1467; 0.1582 0.8851 0.3980; 0.0919 0.8862 0.6485; 0.1596 0.8643 0.8865; 0.3978 0.1275 0.1382; 0.3531 0.1140 0.3908; 0.3978 0.1209 0.6377; 0.3502 0.1158 0.8889; 0.3278 0.3793 0.1524; 0.4120 0.3594 0.4013; 0.3439 0.3673 0.6466; 0.4059 0.3652 0.8995; 0.4006 0.6243 0.1264; 0.3426 0.6150 0.3707; 0.3992 0.6226 0.6202; 0.3548 0.6175 0.8766; 0.3408 0.8694 0.1510; 0.4108 0.8547 0.4053; 0.3416 0.8649 0.6486; 0.4104 0.8633 0.9013; 0.6476 0.1331 0.1393; 0.6035 0.1295 0.3885; 0.6484 0.1336 0.6387; 0.5976 0.1382 0.8906; 0.5828 0.3889 0.1542; 0.6621 0.3822 0.4043; 0.5922 0.3872 0.6559; 0.6589 0.3923 0.9075; 0.6489 0.6321 0.1361; 0.5965 0.6264 0.3843; 0.6486 0.6295 0.6376; 0.6036 0.6382 0.8877; 0.5894 0.8856 0.1530; 0.6594 0.8846 0.4048; 0.5936 0.8859 0.6543; 0.6615 0.8960 0.9078; 0.8984 0.1099 0.1273; 0.8543 0.1195 0.3842; 0.9004 0.1188 0.6352; 0.8436 0.1360 0.8741; 0.8359 0.3574 0.1581; 0.9159 0.3610 0.4104; 0.8411 0.3619 0.6581; 0.9053 0.3706 0.9051; 0.9008 0.6163 0.1484; 0.8490 0.6156 0.3988; 0.9023 0.6187 0.6488; 0.8534 0.6276 0.8958; 0.8343 0.8517 0.1681; 0.9111 0.8650 0.4087; 0.8428 0.8642 0.6618; 0.9106 0.8769 0.9151"}}, "run_times": ["tighter r²SCAN+rVV10 relaxations of the phases in our DFT code, 15 runs (96 atoms): 75 to 171 s each on 8 vCPUs (Intel Xeon).", "one route's r²SCAN+rVV10 relaxations and elastic bands in our DFT code, with starts and steps from PET-MAD, 4 runs (96 atoms): 531 to 2,261 s each on 8 vCPUs (AMD EPYC, Intel Xeon).", "a search for paths with PET-MAD, and its r²SCAN+rVV10 saddles in our DFT code, 2 runs (96 atoms): 806 to 1,122 s each on 16 vCPUs (AMD EPYC).", "r²SCAN+rVV10 single points in our DFT code, with a search for lower electronic states and Bader charges (96 atoms): 759 s on 16 vCPUs (AMD EPYC).", "the phases, bands and saddle relaxed again in r²SCAN, in our DFT code, with steps from PET-MAD (96 atoms): 3,490 s on 8 vCPUs (Intel Xeon).", "tighter r²SCAN relaxations of the phases in our DFT code (96 atoms): 802 s on 8 vCPUs (Intel Xeon).", "r²SCAN single points in our DFT code, with a search for lower electronic states (96 atoms): 377 s on 16 vCPUs (AMD EPYC).", "the phases, bands and saddle relaxed again in PBEsol, in our DFT code, with steps from PET-MAD (96 atoms): 2,152 s on 8 vCPUs (Intel Xeon).", "tighter PBEsol relaxations of the phases in our DFT code (96 atoms): 615 s on 8 vCPUs (Intel Xeon).", "PBEsol single points in our DFT code, with a search for lower electronic states (96 atoms): 130 s on 16 vCPUs (Intel Xeon).", "the phases, bands and saddle relaxed again in LDA, in our DFT code, with steps from PET-MAD (96 atoms): 1,383 s on 8 vCPUs (AMD EPYC).", "tighter LDA relaxations of the phases in our DFT code (96 atoms): 175 s on 8 vCPUs (Intel Xeon).", "LDA single points in our DFT code, with a search for lower electronic states (96 atoms): 148 s on 16 vCPUs (Intel Xeon 6975P-C).", "HSE06 single points in our DFT code, with a search for lower electronic states, 2 runs (96 atoms): 78 to 95 s each on one H100.", "r²SCAN+rVV10 single points in our DFT code, with a search for lower electronic states and Berry phases (96 atoms): 900 s on 16 vCPUs (AMD EPYC).", "r²SCAN single points in our DFT code, with a search for lower electronic states and Berry phases (96 atoms): 2,368 s on 16 vCPUs (Intel Xeon).", "PBEsol single points in our DFT code, with a search for lower electronic states and Berry phases (96 atoms): 456 s on 16 vCPUs (AMD EPYC).", "LDA single points in our DFT code, with a search for lower electronic states and Berry phases (96 atoms): 601 s on 16 vCPUs (Intel Xeon Platinum 8375C).", "r²SCAN+rVV10 single points in our DFT code, with a search for lower electronic states, 3 runs (96 atoms): 158 to 264 s each on 16 vCPUs (AMD EPYC, Intel Xeon)."]}